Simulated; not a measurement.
{"formula": "Sr3Ir", "space_group": "Cmcm", "property": "electric field gradients and quadrupole couplings", "method": {"name": "r²SCAN+rVV10", "program": "dft", "known_error": "These runs use's own PAW data, which differ from the ground state's."}, "notes": ["The gradients are for atoms at rest. Vzz is the tensor's principal value of largest size. A coupling is the size of eQVzz/h, for the isotope's tabulated quadrupole moment Q (Stone, IAEA, INDC(NDS)-0833, 2021). A site's number counts its element's sites in the structure's order.", "Spin–orbit coupling is left out, which can move the gradients at and beside Ir. In our tests it moved some heavy elements' by next to nothing, and Bi's in Bi₂Se₃ by over half."], "caution": "Some of these results are doubtful; see the notes after them.", "structure": {"cell": {"a": 4.272, "b": 13.705, "c": 9.775}, "sites": [["Sr", "4c", 0, 0.0877, 0.25], ["Sr", "8f", 0, 0.3456, 0.071], ["Ir", "4c", 0, 0.7409, 0.25]], "relaxed_in": "r²SCAN+rVV10", "starting_structure": "a calculated one from the Open Quantum Materials Database"}, "values": {"sites": {"Sr1": {"Vzz_1e21_V_per_m2": 4.87, "asymmetry": 0.31, "isotope": "87Sr", "quadrupole_coupling_size_MHz": 35.9, "highest_NQR_line_MHz": 5.94}, "Sr2": {"Vzz_1e21_V_per_m2": 3.32, "asymmetry": 0.25, "isotope": "87Sr", "quadrupole_coupling_size_MHz": 24.5, "highest_NQR_line_MHz": 4.06}, "Ir": {"Vzz_1e21_V_per_m2": -5.17, "asymmetry": 0.58, "Vzz_axis": "along c", "isotope": "191Ir", "quadrupole_coupling_size_MHz": 102, "highest_NQR_line_MHz": 53.8}}}, "ground_state": {"method": "r²SCAN+rVV10", "program": "dft", "energy_above_hull_meV_per_atom": 39, "magnetic_order": null}, "notes_on_the_results": {"notes": ["By Löwdin's projections in the DFT code, Ir's d orbitals hold 8.36 electrons, and dxy + dx²−y² − (dxz + dyz)/2 − dz² is +0.01, with z along the axis of Vzz. These counts move charge from anions to cations, so they compare only between sites with like neighbours, and to about 0.03 electron. A positive imbalance makes Vzz more positive, but uneven p orbitals, which aren't counted, often outweigh it.", "The gradient at Ir is less sure than the known error says.", "At Sr1 and Sr2, a coarser mesh of k-points may change the gradient by up to a quarter, or by 0.04 × 10²¹ V/m² where it is small."]}, "run_times": {"this_property": ["r²SCAN+rVV10 single point with electric field gradients (8 atoms, 1,500 k-points): 93 s on 4 vCPUs (Intel Xeon).", "r²SCAN+rVV10 single point with electric field gradients on a coarser k-mesh as a check (8 atoms, 750 k-points): 60 s on 4 vCPUs (Intel Xeon).", "r²SCAN+rVV10 single point (8 atoms, 324 k-points): 11 s on 16 vCPUs (AMD EPYC).", "Together these used 13 vCPU-minutes."]}}